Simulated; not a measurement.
{"formula": "Ba3Cr2O8", "space_group": "R-3m", "property": "the electronic and static permittivities, Born charges and optical vibrations at Γ", "method": {"name": "the dielectric response, starting from the crystal as relaxed in r²SCAN+rVV10", "program": "our DFT code", "run_in": "PBEsol+U", "as_run": ["Perturbation theory here doesn't take r²SCAN+rVV10 with spin, so the crystal was relaxed again in PBEsol+U, with a U of 2.8 eV on Cr. Its cell is then 1.0% smaller, and its gap on the k-mesh is 0.34 eV."], "in_general": "Perturbation theory gives the electronic permittivity and Born charges, without dispersion corrections. Where it can't take the ground state's functional, the crystal is relaxed in another. Harmonic vibrations give the ions' part. Against measurements, r²SCAN's electronic permittivity was typically 5% off (HSE06's 2%), at worst 31% high or 66% low, and the top frequency 3%. Across 120 crystals, r²SCAN's static permittivity was typically 4% off below 20, and 21% above. Our DFT code gives the electrons' response and force constants. A repeat uses VASP. Our own scripts take slopes where VASP gives only forces or Berry phases, impose symmetry and sum rules, find the modes, and apply Gonze and Lee's formulas.", "caveats": ["In our tests on other crystals, without a U, PBEsol's electronic permittivity was typically 10% above measurement, and more at narrow gaps."]}, "notes": ["Our DFT code calculated the response to a field and the vibrations at Γ by perturbation theory in PBEsol+U, for the relaxed crystal, in its magnetic order and averaged over that order's domains."], "caution": "Some of these results are doubtful; see the notes after them.", "values": {"electronic_permittivity": 4.99, "static_permittivity": null, "refractive_index": 2.234, "birefringence": 0.166, "lowest_optical_vibration_at_Γ_in_cm⁻¹": -28, "highest_vibration_at_Γ_without_the_longitudinal_shift_in_cm⁻¹": 839, "highest_vibration_at_Γ_with_the_longitudinal_shift_in_cm⁻¹": 895}, "structure": {"cell": {"a": 5.706, "c": 21.327}, "sites": [["Ba", "3a", 0, 0, 0], ["Ba", "6c", 0, 0, 0.2058], ["Cr", "6c", 0, 0, 0.407], ["O", "6c", 0, 0, 0.3282], ["O", "18h", 0.1615, 0.8385, 0.5655]], "relaxed_in": "r²SCAN+rVV10", "starting_structure": "a measured one from the Crystallography Open Database"}, "notes_on_the_results": {"notes": ["Perturbation theory here doesn't take r²SCAN+rVV10 with spin, so the crystal was relaxed again in PBEsol+U, with a U of 2.8 eV on Cr. Its cell is then 1.0% smaller, and its gap on the k-mesh is 0.34 eV. In our tests on other crystals, without a U, PBEsol's electronic permittivity was typically 10% above measurement, and more at narrow gaps.", "Electronic permittivity ε∞, with the ions held: 5.23 in the plane of a and b and 4.50 along c, with a mean of 4.99. Well below the gap and above the vibrations, the mean gives a refractive index of 2.234, and the birefringence is 0.166, with the lower index for a field along c.", "Born charges in e, as means over directions: Ba1 +2.78 (principal values +2.34, +2.99 and +2.99), Ba2 +3.17 (principal values +2.91, +2.91 and +3.68), Cr +3.59, O1 −1.96 (principal values −3.46, −1.21 and −1.21), O2 −2.06 (principal values −3.44, −1.45 and −1.30).", "The static permittivity is too unsure to count as a result. A vibration at Γ is imaginary, at 28i cm⁻¹, so in PBEsol+U the crystal would distort, unless zero-point motion or heat holds it. The ions' response holds only at a minimum. Moving the atoms along the vibration at 28i cm⁻¹ would lower the space group to Cm or C2, or further, depending on how its components are combined. From the electrons and the real vibrations alone, the static permittivity would be 17.4 in the plane of a and b and 12.5 along c, with a mean of 15.8.", "Optical vibrations at Γ, without the longitudinal shift, run from 28i to 839 cm⁻¹, and number 36. The lowest one's kinetic energy is 54% Ba and 44% O, and the highest one's 93% O. With the field that a long polar wave brings, the highest frequency in any direction is 895 cm⁻¹, and that vibration's kinetic energy is 74% O and 25% Cr.", "By site, the lowest vibration's kinetic energy is 50% Ba1 and 41% O1."], "on_the_method": {"caveats": ["The static permittivity is too unsure to count as a result. A vibration at Γ is imaginary, at 28i cm⁻¹, so in PBEsol+U the crystal would distort, unless zero-point motion or heat holds it."]}}, "run_times": {"this_calculation": ["Our DFT code, PBEsol+U single point, 2 runs (26 atoms, 30 k-points, spin-polarised): 37 to 38 s each on 4 vCPUs (AMD EPYC).", "Our DFT code, PBEsol+U single point (26 atoms, 120 k-points, spin-polarised): 24 s on 16 vCPUs (AMD EPYC).", "Our DFT code, PBEsol+U search for the lowest filling of the orbitals (26 atoms, 9 k-points, spin-polarised, light settings): 87 s on 4 vCPUs (AMD EPYC).", "Our DFT code, PBEsol+U relaxation, 2 runs (26 atoms, spin-polarised): 41 s (120 k-points, 2 steps) and 1.9 min (50 k-points, 12 steps) on 16 vCPUs (AMD EPYC).", "Our DFT code, PBEsol+U single point with band energies, 2 runs (26 atoms, 120 k-points, spin-polarised): 31 s (bands at 20 k-points) and 41 s (bands at 102 k-points) on 16 vCPUs (AMD EPYC).", "Our DFT code, PBEsol+U DFPT Γ-point phonons, permittivity and Born charges with their ground state (26 atoms, 120 k-points, 320-point k-mesh for the field's response in a reduced basis, spin-polarised): 87 min on 32 vCPUs (AMD EPYC).", "Together these used 48 vCPU-hours."]}}